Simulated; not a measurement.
{"material": "amorphous Si oxynitride with 23% N", "nominal_atomic_percent": {"N": 14.77, "O": 49.44, "Si": 35.79}, "how_its_cells_were_made": "The learned potential PET-MAD-S 1.6 cooled 6 melts of about 97 atoms (starting temperature 3800 to 4300 K) at 83 to 95 K/ps, with its pressure corrected to DFT's, to 45% of their starting temperature, and then to 300 K in a few ps. VASP, in r²SCAN+rVV10 without spin, then relaxed each glass's atoms and volume at 0 K. Springs kept the hot anions from pairing. So fast a quench leaves more disorder than a real glass has, and the composition may really crystallise or unmix.", "cell": "Number 5 of 6. One cell's values scatter about the glass's.", "atoms_in_the_cell": {"N": 14, "O": 47, "Si": 34}, "structure": {"method": "A learned potential's quench, last relaxed in r²SCAN+rVV10 by our DFT code.", "cubic_cell_side_angstrom": 10.48, "positions_angstrom": {"N": [[3.0, 1.04, 4.74], [0.64, 1.98, 10.47], [1.18, 7.91, 2.37], [3.34, 6.15, 1.64], [1.6, 5.97, 7.79], [4.15, 7.98, 3.53], [2.37, 3.16, 8.35], [5.67, 1.54, 5.19], [3.71, 1.29, 10.08], [7.82, 6.08, 5.88], [0.12, 1.78, 5.33], [6.81, 10.22, 6.96], [0.78, 9.92, 9.28], [0.89, 7.26, 10.1]], "O": [[0.04, 5.85, 5.28], [8.1, 2.06, 6.42], [0.98, 10.03, 4.03], [6.6, 7.15, 1.65], [7.46, 10.38, 1.82], [0.51, 8.27, 7.18], [2.26, 1.14, 2.07], [2.83, 9.3, 0.53], [4.15, 5.22, 7.55], [6.66, 8.74, 3.71], [5.11, 3.28, 8.84], [2.77, 7.7, 5.91], [9.24, 8.99, 3.17], [1.0, 3.88, 3.91], [1.61, 0.03, 6.66], [6.84, 5.21, 8.04], [0.34, 4.52, 9.59], [5.25, 4.13, 1.23], [2.36, 4.38, 5.91], [4.23, 2.85, 3.38], [7.35, 7.84, 8.22], [5.7, 4.26, 5.31], [4.42, 0.37, 2.19], [7.96, 0.39, 4.45], [2.78, 8.32, 8.5], [10.28, 2.2, 2.6], [2.32, 6.1, 3.99], [5.27, 5.9, 9.83], [6.75, 3.06, 3.1], [7.76, 4.7, 1.28], [0.17, 10.21, 1.4], [9.34, 6.21, 8.29], [4.06, 1.32, 7.37], [6.97, 2.14, 0.59], [4.46, 9.62, 5.83], [9.61, 0.13, 7.26], [5.29, 7.06, 5.91], [0.66, 5.46, 1.54], [6.64, 10.03, 9.77], [8.99, 3.86, 4.52], [8.66, 6.15, 3.32], [3.03, 4.73, 10.29], [9.14, 7.03, 1.02], [6.06, 6.09, 3.71], [10.2, 2.58, 7.98], [8.87, 0.56, 10.12], [2.1, 3.49, 1.74]], "Si": [[2.76, 7.17, 2.87], [1.99, 7.54, 7.28], [4.3, 0.76, 5.89], [7.13, 0.87, 5.8], [1.09, 2.28, 1.59], [2.14, 4.97, 1.16], [2.64, 4.63, 7.48], [3.56, 1.39, 3.18], [5.8, 7.55, 3.04], [0.35, 6.02, 8.93], [10.43, 0.4, 10.41], [6.69, 3.47, 1.53], [0.82, 3.03, 9.09], [7.89, 6.38, 7.61], [5.36, 4.85, 8.56], [10.23, 2.9, 4.09], [7.42, 0.58, 0.36], [9.62, 1.7, 6.75], [0.29, 9.32, 2.78], [6.96, 9.41, 8.29], [9.01, 5.5, 4.76], [0.28, 6.99, 1.19], [1.88, 8.68, 9.81], [1.41, 0.63, 5.17], [5.61, 2.99, 4.27], [7.83, 9.78, 3.28], [3.82, 2.2, 8.73], [4.39, 5.32, 0.56], [4.21, 8.13, 5.3], [0.49, 9.83, 7.61], [7.98, 6.21, 1.84], [1.43, 5.1, 4.83], [6.18, 5.82, 5.3], [3.44, 0.33, 0.83]]}}, "density": {"method": "The volume that VASP's r²SCAN+rVV10 gave after the learned potential's quench.", "known_error": "It was 4% from the measured density (root mean square) in 45 oxide glasses and dense films.", "g_per_cm3": 2.75}, "thermal_conductivity": {"method": "Calculated by the harmonic theory of Allen and Feldman, in r²SCAN+rVV10 without spin, by our plane-wave PAW DFT code. That relaxed the cell's atoms again at its volume, to 0.003 eV/Å, and found its force constants by perturbation theory, at 500 eV and Γ. They were interpolated to 4×4×4 wavevectors, with the long-ranged forces of the Born charges. A mode's diffusivity sums its couplings to the others by the heat flux, and we gave that sum's delta function a Gaussian's standard deviation of 1.7 meV, which is four spacings of the lower half of the modes. The modes have Bose–Einstein statistics, and the structure is frozen at every temperature. Anharmonicity, the long free paths of sound waves, any electrons' heat and a film's interfaces are left out.", "known_error": "It usually reads low, and it failed its check on films. For about 55 bulk oxide glasses at room temperature, it gave a median 0.8 of the measured value, and 0.65 to 1.1 for eight in ten. About a quarter of those were measured as diffusivities, which we multiplied by our own heat capacities. For 19 oxide and nitride films the median was 0.8 too, but that range was 0.5 to 1.6, and it predicted the changes between one laboratory's films no better than assuming none. In–Zn and In–Ga–Zn oxides read 0.45 to 0.75, and no oxide of Hf or Zr could be checked. Other temperatures are nearly unchecked, and the cold values can be much lower still, as Si₃N₄'s was at 100 K.", "cautions": ["Some of these results are doubtful; see the notes after them."], "at_300_k_w_per_m_k": 1.19, "along_x_y_and_z_at_300_k_w_per_m_k": [1.03, 1.16, 1.38], "by_temperature_w_per_m_k": {"100 K": 0.517, "150 K": 0.769, "200 K": 0.951, "250 K": 1.09, "300 K": 1.19, "400 K": 1.33, "500 K": 1.41, "600 K": 1.47}, "notes_on_the_results": {"cautions": ["In this cell, halving or doubling the Gaussian changes the value at 100 K by 11%."]}}, "dielectric_response": {"method": "Perturbation theory in r²SCAN+rVV10 by our DFT code, on a shifted 2×2×2 mesh, with the ions' part from the harmonic modes at Γ. One soft mode can dominate that part in a cell.", "known_error": "These weren't themselves checked against measurements. In 356 oxide cells both constants were a median 2% above those of a method in VASP, whose static constant erred by about 25% against measured oxides. That one was 1.6 to 1.8 times too high for five of nine films with much La or Zr, and only 0.4 to 0.6 of the four highest measured constants, those of Nb₂O₅, SrTa₂O₆, LaLuO₃ and a bismuth borate.", "electronic_dielectric_constant": 2.76, "static_dielectric_constant": 5.45, "mean_born_charges_e": {"N": -2.1, "O": -1.76, "Si": 3.3}}, "run_times": ["r²SCAN+rVV10 relaxation, perturbation theory with a field and Allen–Feldman sums in our DFT code (95 atoms): 253 s on 16 vCPUs (AMD EPYC)."]}